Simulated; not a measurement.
{"formula": "NiPd4Pt4", "space_group": "I4/mmm", "property": "relaxed structure and formation energy", "method": {"name": "r²SCAN", "program": "dft", "known_error": "On magnetic metals in our tests, it missed measured formation enthalpies by 0.08 eV per atom and volumes by 2% on average. Its competing phases and elements may have used any of our builds. Put on one zero, their energies agreed within 0.13 meV per atom in nine of ten, but about one magnetic run in fifty ended in another state."}, "notes": ["A learned potential took the relaxation's first steps, and DFT finished it. No distortion of lower symmetry was looked for, except any that an order of spins or orbitals brings, so the crystal may be unstable against one.", "The values with spin–orbit coupling rest on a further run, with no atom moved and the spins started along c. All the others leave it out.", "The hull is built from a list of measured and predicted phases of these elements, in the same method. Most of those were relaxed by a learned potential and then loosely by DFT, which in a few left the potential's cell as it was.", "In our tests the cohesive energies of 22 transition metals missed by 0.4 eV per atom on average, and a compound carries its elements' errors in proportion.", "The states at the Fermi level are averaged over about 0.1 eV.", "The formation energy is relative to ferromagnetic fcc Ni, fcc Pd (ferromagnetic in r²SCAN, unlike the real metal; the moments lower that metal by about 10 meV per Pd atom) and fcc Pt.", "Our list of phases has no other structure of this formula, so none was compared.", "r²SCAN can give a metal moments that are too large, or that the real one lacks, and can choose the wrong order."], "caution": "Some of these results are doubtful; see the notes after them.", "values": {"formation_energy_eV_per_atom": -0.035, "energy_above_hull_meV_per_atom": 38, "cohesive_energy_eV_per_atom": 4.9, "band_gap_eV": 0.0, "states_at_fermi_level_per_eV_per_atom": 1.18, "unenhanced_sommerfeld_coefficient_mJ_per_K2_per_mol_of_atoms": 2.77, "density_g_per_cm3": 15.86, "volume_Å3_per_atom": 14.72, "magnetic_order": "ferromagnetic", "kind_of_order_is_decided_in_this_method": false, "net_moment_μB_per_formula_unit": 4.31, "formation_energy_with_spin_orbit_eV_per_atom": -0.033, "band_gap_with_spin_orbit_eV": 0.0, "states_at_fermi_level_with_spin_orbit_per_eV_per_atom": 1.23, "dimensions_of_bonding": 3, "is_polar": false, "nearest_neighbours_Å": {"Pt–Pt": 2.69, "Ni–Pt": 2.72, "Ni–Pd": 2.73}, "neighbours": {"Ni": "8 Pt at 2.72 Å and 4 Pd at 2.73 Å [cuboctahedron]", "Pd": "1 Ni at 2.73 Å, 6 Pt (4 at 2.73 and 2 at 2.79 Å) and 5 Pd (4 at 2.77 and 1 at 2.81 Å) [cuboctahedron]", "Pt": "4 Pt (2 at 2.69 and 2 at 2.81 Å), 2 Ni at 2.72 Å and 6 Pd (4 at 2.73 and 2 at 2.79 Å) [cuboctahedron]"}, "shortest_distances_of_other_pairs_Å": {"Ni–Ni": 3.87}, "lowest_mixture_of_other_formulas": [{"formula": "Pd5Pt3", "space_group": "R-3m", "share_of_atoms": 0.444, "formation_energy_eV_per_atom": -0.035, "structure_is_from": "Alexandria"}, {"formula": "NiPdPt2", "space_group": "P4/mmm", "share_of_atoms": 0.444, "formation_energy_eV_per_atom": -0.12, "structure_is_from": "Alexandria"}, {"formula": "PdPt", "space_group": "R-3m", "share_of_atoms": 0.111, "formation_energy_eV_per_atom": -0.04, "structure_is_from": "the Materials Project"}], "energy_above_that_mixture_meV_per_atom": 38}, "structure": {"cell": {"a": 8.269, "c": 3.874}, "sites": [["Ni", "2a", 0, 0, 0], ["Pd", "8i", 0.3301, 0, 0], ["Pt", "8h", 0.3372, 0.3372, 0]], "relaxed_in": "r²SCAN", "before_relaxation": {"source": "a calculated one from the Alexandria database", "space_group": "I4/mmm", "cell": {"a": 8.323, "c": 3.935}, "sites": [["Ni", "2a", 0, 0, 0], ["Pd", "8i", 0.3293, 0, 0], ["Pt", "8h", 0.3368, 0.3368, 0]]}}, "notes_on_the_results": {"notes": ["The magnetic order is undecided, since the lowest states are too close to rank with confidence."]}, "run_times": {"relaxation_and_ground_state": ["The learned potential PET-OMat, first guess at the structure, which DFT may not use (9 atoms): 11 s on 4 vCPUs (Intel Xeon).", "r²SCAN single point, 11 runs (9 atoms): from 13 s (81 k-points, spin-polarised) to 53 s (320 k-points, spin-polarised, light settings) on 4 vCPUs (Intel Xeon), summing to 6.2 min.", "r²SCAN single point, 3 runs (18 atoms, spin-polarised): from 13 s (180 k-points, light settings) to 64 s (324 k-points) on 16 vCPUs, summing to 98 s.", "r²SCAN relaxation, 2 runs (spin-polarised, 5 steps): 19 s (9 atoms, 320 k-points) and 51 s (18 atoms, 144 k-points) on 16 vCPUs (Intel Xeon).", "r²SCAN single point, 5 runs (spin-polarised, light settings): from 22 s (18 atoms, 160 k-points) to 89 s (36 atoms, 80 k-points) on 16 vCPUs, summing to 3.8 min.", "r²SCAN single point with band energies (9 atoms, 648 k-points, bands at 159 k-points, spin-polarised): 29 s on 16 vCPUs (Intel Xeon).", "r²SCAN single point with density of states (9 atoms, 192 k-points, 1,536-point k-mesh for the density of states, spin-polarised): 40 s on 16 vCPUs (Intel Xeon).", "r²SCAN+SOC single point with density of states (9 atoms, 192 k-points, 1,536-point k-mesh for the density of states): 53 s on 16 vCPUs (Intel Xeon).", "Together these used 2.7 vCPU-hours."]}}